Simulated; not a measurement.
{"formula": "C15H16IN3O5", "space_group": "P-1", "property": "Bader charges", "method": {"name": "r²SCAN+rVV10, with Bader's analysis of the density", "program": "our DFT code", "known_error": "In our tests on over 100 crystals, our DFT code's and VASP's mean charges of an element differed by 0.01 e in the median, and by about 0.3 e at most, in perchlorates, where our DFT code's match a calculation with all the electrons."}, "notes": ["Sites are numbered by element in the order of the structure's list, and are given only where an element's atoms differ by 0.05 e or more.", "A Bader charge is not an oxidation state: in a salt it's usually smaller, and in an alloy it also counts how the atoms share the space.", "Our own script averages the atoms' charges, and gives any maximum of the density on a bond between two like atoms of a non-metal or metalloid to those atoms.", "The values leave out spin–orbit coupling.", "The remaining notes are on the crystal's structure and ground state.", "In a crystal of molecules, the gap in r²SCAN+rVV10 was typically 35 to 45% narrower than by G₀W₀ in our tests.", "With spin–orbit coupling a gap in r²SCAN+rVV10 is usually too narrow, so it needn't be nearer the real one than the gap without."], "caution": "The crystal's structure or ground state is in some doubt; see the notes after the results.", "values": {"mean_charges_e": {"C": 0.38, "H": 0.11, "O": -1.18, "N": -0.49, "I": 0.01}, "charges_of_unlike_sites_e": {"C1": 0.33, "C2": -0.03, "C3": -0.03, "C4": -0.04, "C5": -0.04, "C6": -0.05, "C7": -0.04, "C8": 0.54, "C9": -0.15, "C10": 0.45, "C11": 1.76, "C12": 0.36, "C13": 0.5, "C14": 0.41, "C15": 1.7, "H1": 0.11, "H2": 0.07, "H3": 0.04, "H4": 0.06, "H5": 0.05, "H6": 0.06, "H7": 0.62, "H8": 0.11, "H9": 0.08, "H10": 0.08, "H11": 0.08, "H12": 0.07, "H13": 0.07, "H14": 0.06, "H15": 0.1, "H16": 0.06, "O1": -1.18, "O2": -1.16, "O3": -1.22, "O4": -1.21, "O5": -1.14, "N1": -0.81, "N2": -0.08, "N3": -0.59}, "mean_basin_volumes_Å3": {"C": 8.9, "H": 5.8, "O": 15.9, "N": 12.4, "I": 44.7}}, "structure": {"cell": {"a": 7.926, "b": 9.546, "c": 11.003, "alpha": 105.95, "beta": 92.32, "gamma": 98.43}, "sites": [["C", "2i", 0.0092, 0.2718, 0.2797], ["C", "2i", 0.0119, 0.5794, 0.736], ["C", "2i", 0.024, 0.6086, 0.1546], ["C", "2i", 0.0599, 0.4755, 0.1695], ["C", "2i", 0.0852, 0.3139, 0.7674], ["C", "2i", 0.1176, 0.4987, 0.6557], ["C", "2i", 0.1552, 0.367, 0.6717], ["C", "2i", 0.1675, 0.0583, 0.2626], ["C", "2i", 0.1734, 0.2107, 0.2428], ["C", "2i", 0.2468, 0.9398, 0.7598], ["C", "2i", 0.2714, 0.9377, 0.6268], ["C", "2i", 0.2991, 0.7859, 0.4225], ["C", "2i", 0.3259, 0.0352, 0.8734], ["C", "2i", 0.3923, 0.6228, 0.9561], ["C", "2i", 0.4654, 0.162, 0.8949], ["H", "2i", 0.0072, 0.7268, 0.6223], ["H", "2i", 0.0822, 0.6526, 0.0827], ["H", "2i", 0.0856, 0.9792, 0.1831], ["H", "2i", 0.113, 0.2101, 0.7784], ["H", "2i", 0.143, 0.4145, 0.1069], ["H", "2i", 0.1727, 0.5411, 0.5816], ["H", "2i", 0.1821, 0.0632, 0.4438], ["H", "2i", 0.2018, 0.2067, 0.1461], ["H", "2i", 0.2031, 0.8281, 0.3758], ["H", "2i", 0.2393, 0.3061, 0.6103], ["H", "2i", 0.2937, 0.0253, 0.2573], ["H", "2i", 0.2742, 0.6625, 0.9391], ["H", "2i", 0.2919, 0.668, 0.3799], ["H", "2i", 0.3799, 0.571, 0.0327], ["H", "2i", 0.4265, 0.8448, 0.4202], ["H", "2i", 0.4231, 0.5472, 0.8696], ["O", "2i", 0.0937, 0.0497, 0.376], ["O", "2i", 0.2622, 0.8012, 0.5534], ["O", "2i", 0.3009, 0.049, 0.5929], ["O", "2i", 0.436, 0.8202, 0.1827], ["O", "2i", 0.4677, 0.2548, 0.0112], ["N", "2i", 0.1332, 0.8419, 0.7961], ["N", "2i", 0.1403, 0.8747, 0.9234], ["N", "2i", 0.2574, 0.9899, 0.9701], ["I", "2i", 0.3904, 0.361, 0.3583]], "relaxed_in": "r²SCAN+rVV10", "starting_structure": "a measured one from the Crystallography Open Database"}, "ground_state": {"method": "r²SCAN+rVV10", "program": "our DFT code", "energy_above_hull_meV_per_atom": 296, "magnetic_order": "none"}, "notes_on_the_results": {"notes": ["The remaining notes are on the crystal's structure and ground state.", "The ground state's band edges weren't searched for again with spin–orbit coupling, so its gap with that may be too wide."]}, "run_times": {"this_property": ["Our DFT code, r²SCAN+rVV10 single point with Bader charges (80 atoms, 60 k-points): 44 s on 16 vCPUs (Intel Xeon)."]}}